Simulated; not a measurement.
{"formula": "CrMnAl2", "space_group": "P4mm", "property": "magnetic ordering temperature, exchange couplings and magnons", "method": {"name": "r²SCAN linear response, with a classical Monte Carlo", "program": "The DFT code and UppASD 6.0.2"}, "notes": ["The spins are turned slightly, with all the electrons free to relax, and the energy is mapped on E = −Σ J e·e over pairs of unit vectors, so a positive J favours parallel spins.", "The model leaves out anisotropy, which can hold a collinear order against a small gain.", "The Curie–Weiss temperature is much rougher than an ordering temperature, and can have the wrong sign where couplings compete.", "A coupling's neighbours are the number of such pairs that an atom of its first site has, on average.", "The remaining notes are on the crystal's structure and ground state.", "r²SCAN puts the magnetic metals Cr, Fe and Co too low in energy beside many of their compounds, so one that has been made can seem unstable, most of all where that element is among its competing phases.", "r²SCAN can give a metal moments that are too large, or that the real one lacks, and can choose the wrong order."], "caution": "Some of these results are doubtful; see the notes after them.", "values": {"curie_temperature_K": null, "mean_field_temperature_K": 783, "curie_weiss_temperature_K": -1690, "model_keeps_the_order": false, "magnon_bandwidth_meV": null, "mean_spins_with_what_they_induce_μB": {"Cr": 2.09, "Mn": 2.83}, "chief_couplings": [{"pair": "Cr–Mn", "distance_Å": 2.57, "neighbours": 4, "spins": "opposed", "J_meV": -43.6}, {"pair": "Cr–Mn", "distance_Å": 4.97, "neighbours": 4, "spins": "opposed", "J_meV": -15.3}, {"pair": "Cr–Mn", "distance_Å": 5.05, "neighbours": 8, "spins": "opposed", "J_meV": -11.8}, {"pair": "Cr–Mn", "distance_Å": 6.6, "neighbours": 8, "spins": "opposed", "J_meV": -2.9}, {"pair": "Cr–Cr", "distance_Å": 3.07, "neighbours": 4, "spins": "parallel", "J_meV": -39.4}, {"pair": "Cr–Cr", "distance_Å": 5.85, "neighbours": 2, "spins": "parallel", "J_meV": 13.1}, {"pair": "Mn–Mn", "distance_Å": 3.07, "neighbours": 4, "spins": "parallel", "J_meV": -3.3}, {"pair": "Mn–Mn", "distance_Å": 4.34, "neighbours": 4, "spins": "parallel", "J_meV": -12.2}]}, "structure": {"cell": {"a": 3.072, "c": 5.847}, "sites": [["Cr", "1a", 0, 0, 0], ["Mn", "1b", 0.5, 0.5, 0.2351], ["Al", "1a", 0, 0, 0.4792], ["Al", "1b", 0.5, 0.5, 0.7567]], "relaxed_in": "r²SCAN", "starting_structure": "a calculated one from the Alexandria database"}, "ground_state": {"method": "r²SCAN", "program": "dft", "energy_above_hull_meV_per_atom": 156, "magnetic_order": "ferrimagnetic"}, "notes_on_the_results": {"notes": ["In this calculation it is a metal.", "All of one atom's couplings add up to: Cr +178, Mn +203 meV. In such a sum each counts as positive where it favours this order. The model fades them out between 12 and 24 Å, and each sum is of the faded ones, though the chief couplings are given whole. Couplings that aren't listed change these sums markedly. In the model, parallel spins lie 323 meV per spin above this order, with the structure held.", "Cooled in UppASD, the model ends in a spiral or canted state, 0.40 meV per spin below this order. That gain is 0.4% of the cooled state's energy. In that state the Cr–Mn pairs at 2.57 Å that are opposed in this order have a mean cosine of −0.93, and the Cr–Cr pairs at 3.07 Å that are parallel in this order have a mean cosine of +0.73.", "In a classical Monte Carlo (UppASD) the cooled state orders at 455 K, against 783 K in mean field. Since that state isn't the collinear order that was calculated, only the mean-field figure, which is nearly the same for both, is given as a value. In a ferrimagnet the Curie–Weiss temperature describes only the susceptibility far above the transition, and says little about the transition itself.", "The response is on a k-mesh of 1,728 points, with a smearing of 0.1 eV.", "A metal's distant couplings converge slowly. In our test on 142 metals of up to 16 atoms, by the force theorem, a k-mesh 1.5 times as fine, with the couplings faded out by 36 Å, changed the mean-field temperature by a median 1%. It changed those stiffnesses and magnon speeds that we would give as values by a median 3%, and one in ten by over 14%, and it reversed the order's stability against small turns in 9 of the metals."]}, "run_times": {"this_property": ["r²SCAN single point (4 atoms, 294 k-points, spin-polarised, light settings): 6 s on 4 vCPUs (AMD EPYC).", "r²SCAN single point with exchange couplings (4 atoms, 1,728 k-points, spin-polarised): 8.1 min on 4 vCPUs (Intel Xeon).", "UppASD, classical Heisenberg Monte Carlo temperature scan with the model's ground state (2 spins and 2,100 couplings per cell, supercells of some thousands of spins): 8.6 min on 4 vCPUs (Intel Xeon).", "Together these used 67 vCPU-minutes."]}}